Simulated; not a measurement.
{"material": "amorphous SiO₂/largely crystalline HfO₂ with an oxide layer of 50% Dy and 50% Ra, at 3.6×10¹⁴ cations/cm²", "family": "thinner and thicker dipole layers between amorphous silica and largely crystalline hafnia", "design": {"dopant": "Ra", "codopant": "Dy", "share": 50, "cations": 4}, "added_cations_1e14_per_cm2": {"Dy": 1.81, "Ra": 1.81}, "method": "Learned potentials made this structure. NEP89 quenched the two films, and PET-MAD relaxed them, and then, with every mass set to 25 u, melted the middle of the stack at 5000 K, held it at 3200 K for 4.5 ps, cooled it to 1400 K in 9 ps and then to 100 K, and relaxed it. r²SCAN in our DFT code at 500 eV (PAW, Γ point, dipole correction) then relaxed it for up to 12 steps, towards 0.12 eV/Å. Atoms tagged 0 stayed where the potentials put them, and those tagged 2 moved as one body. The undoped stacks' and crystalline oxides' values were calculated beforehand in our DFT code, with the same PAW files. A threshold shift is the vacuum step of a blank, which is the same stack with a layer of HfO₂, less this stack's. The learned potential is poor for open 4f shells, so it melted Y in place of Dy, and only the DFT relaxation tells the two apart. There Dy is trivalent, with its 4f electrons held in the core, so their levels are left out of the gap. The blank's layer has as many cations as this one. What HSE06 adds to the blank is taken from a blank with eight. No cell was tested for whether bonds still join the silica to the hafnia.", "check_against_measurements": "At this dose the method failed its check. With La, Al and Y, mean shifts from the blank were 0.165 V off, where predicting no shift gives 0.166, though the three came out in the measured order. From the stack with no layer, which wasn't the check's zero, they were 0.05 V off. The measured values were interpolated or scaled from other doses, and the other elements and quantities are unchecked at this one. Measured with Dy alone, in other stacks: about −0.25 V from a 1 nm cap, of which an unknown share reached the interface (Van Elshocht et al., Journal of Vacuum Science and Technology B 27, 209, 2009). No measured shift was compared for Ra.", "limits": "There is no silicon channel, gate metal or fixed charge, and the layer was put at the interface by hand. The potentials have no explicit long-range electrostatics. PET-MAD's energies favour large dipoles more than r²SCAN's do, so it probably exaggerates differences between layers. The slab's free faces can set its gap. The melt's height is fixed by an assumed volume for each oxide, which the added thickness mostly repeats.", "note": "This is one small glass. Its step scatters from glass to glass by 0.6 to 1.2 V, depending on the layer, so only the mean of many is a prediction. A state's shares are as our DFT code divides it among the atoms, and another division would give other shares.", "caution": "Some of these results are doubtful; see the notes after them.", "zero_of_the_shifts": "The blank only adds HfO₂ to HfO₂, which should shift nothing, yet its vacuum step lies 0.21 ± 0.05 V from that of the stack with no layer, for an unknown cause. So the zero of these shifts is unsure by about that much, and those from the blank were mostly more negative than the measured ones.", "threshold_shift_of_all_cells_V": {"mean": -0.518, "standard_error": 0.079, "cells": 128, "mean_from_the_stack_with_no_layer": -0.305}, "r2SCAN": {"vacuum_step_hafnia_less_silica_eV": -0.275, "slab_gap_eV": 3.877, "highest_filled_state_shares": {"Si": 0.0, "O": 0.94, "Hf": 0.05, "Dy": 0.0, "Ra": 0.0}, "lowest_empty_state_shares": {"Si": 0.2, "O": 0.66, "Hf": 0.09, "Dy": 0.04, "Ra": 0.01}, "threshold_shift_V": -1.417, "largest_force_left_eV_per_angstrom": 0.114, "dopants": {"Dy": {"effective_coordination_number": 4.14, "oxygen_bond_angstrom": 2.199, "share_of_its_oxygens_on_Si": 0.33, "share_of_its_oxygens_on_Hf": 0.78}, "Ra": {"effective_coordination_number": 7.76, "oxygen_bond_angstrom": 2.889, "share_of_its_oxygens_on_Si": 0.28, "share_of_its_oxygens_on_Hf": 0.78}}, "Si_O_Si_bridges": 41, "oxygens_on_one_Si": 14, "O_O_bonds": 0}, "structure_from_the_learned_potentials": {"cell_angstrom": [10.5, 10.5, 28.0], "elements": "Si Si O O O Si O Si Si O O Si O O Si O O O O O O Si O O Si Si Si Si O O O Si O O O O Si O Si O O O O O Si O O O Si O O Si O Si O O Si O O O Si O Si O O O O O Si O Si O Hf O Hf O O O O O O O O O Hf Hf Hf Hf O O O O O O O Hf Hf Hf O O O O O Hf Hf O O O O Hf O Hf O O O Hf O Hf Hf O Hf O O Hf O O O O Hf Hf Hf O Hf O O O O O Hf O Hf O O O O O Dy O Ra Ra O O Dy", "tags": "110100111011100001001011010000100110001000000011011111000101111100111011111111111121212121222112112221222221222212122122121212212121112121111222111111111", "positions_angstrom": [[7.564, 8.065, 14.718], [6.77, 8.134, 9.243], [6.332, 1.3, 5.154], [0.306, 5.362, 12.157], [5.314, 8.679, 8.361], [4.929, 1.329, 6.008], [3.986, 1.104, 12.21], [7.953, 4.587, 10.481], [10.332, 9.49, 12.573], [9.841, 3.925, 6.881], [5.477, 2.19, 10.734], [7.92, 0.502, 13.608], [7.815, 7.308, 13.293], [1.359, 10.039, 5.4], [8.41, 9.022, 7.348], [3.289, 8.158, 5.581], [5.456, 6.79, 6.377], [6.433, 4.636, 11.001], [3.045, 9.826, 7.593], [9.927, 9.384, 6.919], [4.093, 6.196, 10.337], [8.284, 3.799, 7.343], [2.946, 2.466, 9.966], [7.606, 9.679, 14.514], [10.483, 0.13, 6.046], [1.603, 5.796, 13.041], [7.74, 1.018, 5.928], [6.879, 6.454, 7.072], [4.402, 2.863, 6.088], [0.426, 1.409, 6.916], [9.467, 8.438, 11.655], [3.821, 6.833, 6.36], [3.861, 0.31, 5.317], [8.867, 3.667, 11.498], [5.979, 7.768, 15.259], [8.003, 7.577, 6.743], [0.567, 2.962, 7.307], [3.082, 6.84, 7.838], [1.593, 3.4, 10.037], [7.867, 2.301, 6.915], [8.279, 9.181, 8.94], [9.19, 0.723, 5.175], [6.716, 6.516, 8.691], [3.444, 5.372, 5.733], [4.472, 10.071, 8.367], [1.948, 3.514, 6.733], [10.441, 3.355, 13.808], [4.081, 10.493, 9.906], [2.856, 9.693, 5.963], [3.512, 6.537, 15.253], [0.944, 2.999, 11.447], [3.27, 5.7, 9.029], [6.852, 8.106, 10.868], [10.288, 3.822, 12.281], [8.104, 3.951, 8.934], [0.556, 2.949, 8.925], [3.469, 4.04, 6.683], [2.084, 7.302, 12.692], [7.447, 10.14, 6.71], [7.894, 1.814, 14.492], [5.572, 1.831, 12.361], [1.2, 9.962, 11.86], [5.024, 6.499, 14.723], [1.965, 4.952, 9.696], [3.98, 4.497, 8.188], [5.157, 0.792, 7.541], [5.169, 6.522, 13.107], [9.316, 0.278, 12.823], [4.021, 1.488, 10.582], [7.414, 4.981, 6.647], [8.192, 7.455, 11.684], [8.505, 6.121, 10.815], [0.772, 6.704, 18.583], [8.302, 7.77, 16.109], [4.01, 1.836, 18.616], [8.53, 4.612, 15.371], [4.168, 2.773, 16.885], [4.529, 10.48, 17.742], [2.138, 0.634, 18.53], [9.273, 2.944, 19.205], [5.143, 5.343, 17.988], [0.992, 8.015, 17.032], [2.389, 9.618, 22.838], [7.325, 2.771, 17.057], [2.387, 2.934, 21.312], [4.728, 5.082, 11.9], [5.886, 8.183, 21.318], [5.837, 9.036, 17.354], [4.137, 6.78, 20.832], [1.906, 9.966, 15.915], [9.388, 9.614, 22.842], [7.637, 9.302, 21.025], [2.386, 1.558, 22.784], [9.694, 0.566, 18.355], [5.525, 5.037, 15.322], [4.139, 0.269, 22.409], [2.584, 9.449, 17.649], [0.105, 4.383, 15.682], [2.387, 6.808, 22.787], [0.637, 9.301, 21.022], [0.64, 6.78, 20.831], [9.578, 7.852, 19.024], [0.637, 4.051, 21.019], [5.887, 2.935, 21.312], [7.638, 0.267, 22.41], [2.385, 4.366, 22.838], [7.636, 6.782, 20.831], [0.166, 8.896, 14.052], [4.136, 1.53, 20.828], [7.638, 5.518, 22.411], [0.64, 1.53, 20.826], [9.388, 2.934, 21.312], [10.341, 5.389, 17.466], [5.889, 4.363, 22.841], [7.364, 10.246, 17.706], [4.137, 5.518, 22.413], [7.639, 1.53, 20.827], [4.116, 6.763, 18.778], [0.638, 5.517, 22.41], [9.388, 6.805, 22.785], [0.573, 2.042, 18.56], [4.138, 4.052, 21.024], [2.378, 8.044, 19.233], [9.388, 8.184, 21.316], [3.302, 9.173, 13.952], [4.14, 9.304, 21.021], [9.387, 1.554, 22.78], [2.138, 4.018, 15.56], [2.388, 8.184, 21.315], [3.667, 4.671, 16.557], [0.638, 0.269, 22.408], [5.881, 8.01, 19.03], [7.781, 1.59, 18.592], [0.972, 6.069, 14.555], [5.887, 9.612, 22.846], [0.293, 2.645, 16.715], [9.388, 4.364, 22.839], [2.397, 2.98, 19.197], [1.856, 8.103, 14.83], [4.033, 8.056, 17.201], [7.045, 3.438, 15.25], [5.888, 1.552, 22.779], [7.638, 4.052, 21.022], [5.885, 6.803, 22.787], [6.631, 0.649, 12.592], [2.87, 4.778, 12.728], [3.113, 9.019, 11.945], [5.903, 2.386, 19.219], [7.778, 5.449, 18.321], [2.108, 1.635, 14.446], [5.557, 3.124, 13.298], [2.555, 5.679, 18.023], [9.48, 9.184, 17.334]]}, "structure_after_r2SCAN": {"cell_angstrom": [10.5, 10.5, 28.0], "elements": "Si Si O O O Si O Si Si O O Si O O Si O O O O O O Si O O Si Si Si Si O O O Si O O O O Si O Si O O O O O Si O O O Si O O Si O Si O O Si O O O Si O Si O O O O O Si O Si O Hf O Hf O O O O O O O O O Hf Hf Hf Hf O O O O O O O Hf Hf Hf O O O O O Hf Hf O O O O Hf O Hf O O O Hf O Hf Hf O Hf O O Hf O O O O Hf Hf Hf O Hf O O O O O Hf O Hf O O O O O Dy O Ra Ra O O Dy", "tags": "110100111011100001001011010000100110001000000011011111000101111100111011111111111121212121222112112221222221222212122122121212212121112121111222111111111", "positions_angstrom": [[7.652, 8.356, 14.469], [6.77, 8.14, 9.226], [6.332, 1.3, 5.154], [0.393, 5.478, 12.013], [5.314, 8.679, 8.361], [4.929, 1.329, 6.008], [4.148, 1.226, 12.094], [8.021, 4.726, 10.424], [10.413, 9.679, 12.445], [9.841, 3.925, 6.881], [5.456, 2.346, 10.45], [8.039, 0.809, 13.33], [7.966, 7.423, 13.17], [1.359, 10.039, 5.4], [8.41, 9.022, 7.348], [3.289, 8.158, 5.581], [5.456, 6.79, 6.377], [6.533, 4.837, 10.995], [3.045, 9.826, 7.593], [9.927, 9.384, 6.919], [4.148, 6.188, 10.297], [8.284, 3.799, 7.343], [2.89, 2.397, 9.846], [7.63, 9.931, 14.1], [10.483, 0.13, 6.046], [1.667, 5.946, 12.908], [7.74, 1.018, 5.928], [6.879, 6.454, 7.072], [4.402, 2.863, 6.088], [0.426, 1.409, 6.916], [9.511, 8.665, 11.507], [3.821, 6.833, 6.36], [3.861, 0.31, 5.317], [8.936, 3.801, 11.425], [6.07, 8.069, 14.937], [8.003, 7.577, 6.743], [0.567, 2.962, 7.307], [3.082, 6.84, 7.838], [1.619, 3.41, 10.001], [7.867, 2.301, 6.915], [8.279, 9.181, 8.94], [9.19, 0.723, 5.175], [6.716, 6.516, 8.691], [3.444, 5.372, 5.733], [4.472, 10.071, 8.367], [1.948, 3.514, 6.733], [10.473, 3.501, 13.717], [4.118, 10.503, 9.892], [2.856, 9.693, 5.963], [3.572, 6.813, 15.075], [1.006, 3.06, 11.437], [3.296, 5.706, 9.032], [6.88, 8.161, 10.837], [10.352, 3.955, 12.2], [8.104, 3.951, 8.934], [0.556, 2.949, 8.925], [3.469, 4.04, 6.683], [2.09, 7.472, 12.577], [7.447, 10.14, 6.71], [7.881, 2.091, 14.258], [5.682, 2.068, 12.078], [1.351, 10.069, 11.826], [5.04, 6.884, 14.428], [1.976, 4.96, 9.66], [3.98, 4.497, 8.188], [5.157, 0.792, 7.541], [5.0, 7.057, 12.805], [9.5, 0.556, 12.671], [4.052, 1.542, 10.466], [7.414, 4.981, 6.647], [8.305, 7.595, 11.562], [8.63, 6.264, 10.675], [1.116, 6.9, 18.317], [8.251, 8.268, 15.973], [4.458, 2.116, 18.229], [8.611, 4.89, 15.194], [4.736, 3.13, 16.501], [4.881, 10.792, 17.282], [2.601, 0.878, 18.283], [9.717, 3.198, 18.898], [5.495, 5.742, 17.444], [1.332, 8.031, 16.688], [2.8, 9.922, 22.496], [7.708, 3.044, 16.844], [2.798, 3.238, 20.971], [4.848, 5.259, 11.976], [6.298, 8.486, 20.977], [6.286, 9.304, 17.018], [4.548, 7.083, 20.491], [1.624, 10.227, 15.903], [9.8, 9.918, 22.501], [8.048, 9.605, 20.684], [2.798, 1.862, 22.443], [10.082, 0.752, 18.186], [5.567, 5.348, 14.726], [4.55, 0.572, 22.068], [2.942, 9.739, 17.308], [0.222, 4.519, 15.55], [2.799, 7.112, 22.446], [1.049, 9.605, 20.681], [1.052, 7.084, 20.49], [9.999, 8.156, 18.683], [1.048, 4.355, 20.678], [6.299, 3.238, 20.971], [8.05, 0.571, 22.069], [2.796, 4.67, 22.498], [8.047, 7.085, 20.49], [0.089, 9.027, 13.938], [4.548, 1.834, 20.487], [8.049, 5.822, 22.07], [1.051, 1.833, 20.485], [9.799, 3.237, 20.971], [10.624, 5.54, 17.309], [6.3, 4.666, 22.5], [7.727, 10.584, 17.422], [4.548, 5.822, 22.072], [8.05, 1.833, 20.486], [4.495, 7.072, 18.41], [1.05, 5.821, 22.069], [9.799, 7.108, 22.444], [0.972, 2.223, 18.28], [4.549, 4.356, 20.683], [2.74, 8.372, 18.872], [9.799, 8.487, 20.975], [3.269, 9.419, 13.984], [4.552, 9.608, 20.68], [9.799, 1.857, 22.44], [2.286, 4.197, 15.414], [2.8, 8.488, 20.974], [3.854, 4.926, 16.25], [1.05, 0.572, 22.067], [6.268, 8.309, 18.713], [8.196, 1.855, 18.332], [1.018, 6.2, 14.407], [6.298, 9.916, 22.505], [0.496, 2.735, 16.436], [9.8, 4.668, 22.498], [2.825, 3.251, 18.801], [1.81, 8.246, 14.7], [4.416, 8.384, 16.893], [7.117, 3.708, 15.141], [6.3, 1.856, 22.438], [8.05, 4.356, 20.681], [6.296, 7.107, 22.446], [6.866, 1.002, 12.196], [2.948, 4.956, 12.643], [3.296, 9.096, 11.972], [6.294, 2.69, 18.91], [8.088, 5.755, 18.097], [2.069, 1.752, 14.162], [5.546, 3.358, 12.998], [2.914, 5.919, 17.822], [9.932, 9.507, 16.971]]}, "notes_on_the_results": {"known_limit": "Where our DFT code holds a lanthanide's 4f shell in the core, it uses pslibrary's PAW files with an added f projector. That projector was set by agreement with VASP, so a repeat in VASP isn't wholly independent. "}, "run_times": ["melt and quench of 2 cells with the learned potential PET-MAD, 64 runs (153 atoms): 2,595 to 5,361 s each on 4 vCPUs (AMD EPYC, Intel Xeon).", "r²SCAN relaxation in our DFT code, 128 runs (153 atoms): 208 to 2,687 s each on 16 vCPUs (AMD EPYC, Intel Xeon).", "HSE06 single point in our DFT code, 4 runs (153 atoms): 413 to 945 s each on 16 vCPUs (AMD EPYC, Intel Xeon)."]}